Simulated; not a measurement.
{"formula": "TaPd2", "space_group": "Immm", "property": "core-level shift in X-ray photoemission", "of": {"line": "Ta 4f", "reference": "tantalum, in space group 229"}, "method": {"name": "r²SCAN without spin–orbit coupling, with a core electron lifted to the Fermi level on one atom in a supercell of 27 atoms, and the valence electrons relaxed (ΔSCF). Our own script subtracts the reference crystal's result", "program": "VASP 6.6.1", "known_error": "In our tests on 43 lines of metals it missed the measured shifts by 0.3 eV on average, and Pd's and Pt's in intermetallics were about 0.6 too high."}, "notes": ["A positive shift is a higher binding energy than the reference's. The initial-state part is from the level's depth in the ground state, and the screening part is positive where the hole is screened less well than in the reference. Satellites, vibrations and surfaces are left out.", "The level's depth is from the crystal's own cell, and the screening part from two runs of the supercell with the same settings, with the hole and without. There the hole's atom is a species of its own, and the others may have softer PAW files.", "The reference was calculated at its measured structure."], "caution": "The crystal's structure or ground state is in some doubt; see the notes after the results.", "values": {"binding_energy_from_the_fermi_level_eV": 22.98, "binding_energy_shift_eV": 1.38, "initial_state_part_eV": 1.47, "screening_part_eV": -0.09, "counted_from": "the Fermi level", "reference_counted_from": "the Fermi level"}, "structure": {"cell": {"a": 2.882, "b": 3.83, "c": 8.447}, "sites": [["Ta", "2a", 0, 0, 0], ["Pd", "4i", 0, 0, 0.335]], "relaxed_in": "r²SCAN", "starting_structure": "a measured one from the Crystallography Open Database"}, "ground_state": {"method": "r²SCAN", "program": "our DFT code", "energy_above_hull_meV_per_atom": 0, "magnetic_order": "none"}, "notes_on_the_results": {"notes": ["The remaining notes are on the crystal's structure and ground state.", "Learned potentials relaxed some other structures of this formula and put them higher, and DFT didn't calculate them, so one may still be lower."]}, "run_times": {"this_property": ["VASP, r²SCAN ground state with its core levels, 2 runs: 19 s (1 atom, 23×23×23 k-mesh) and 2.5 min (3 atoms, 4,608 k-points) on 16 vCPUs (AMD EPYC).", "VASP, r²SCAN ΔSCF core-level binding energy from a ground state and a core-hole run, 2 runs (27 atoms, 4×4×4 k-mesh): 5.0 to 6.2 min each on 16 vCPUs.", "Together these used 3.7 vCPU-hours.", "Its runs, timed or not, include those on its reference."]}}